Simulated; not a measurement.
{"formula": "Tl3Mn2Cl7", "space_group": "I4/mmm", "property": "orbital make-up of the electronic states", "method": {"name": "r²SCAN+U+rVV10 (U = 1.7 eV on Mn), with Löwdin's projections of the states", "program": "our DFT code", "known_error": "In our tests on eleven compounds of Cr to Ni, VASP's U, which acts on other orbitals than our DFT code's, gave the d states 1 to 9 points more of the valence edge, in one made the lowest empty state another band's, and moved the d states' centre up by up to 0.4 eV and the anion's p down by up to 0.6 in the five where those were compared, while another choice of orbitals often changes a share by 10 to 60% of itself."}, "notes": ["Our DFT code projects the states on free atoms' orbitals, made orthogonal by Löwdin's method, and our own script averages over energy, so counts and shares are approximate.", "A shell's centre is the mean energy of the middle 80% of its filled states, over all its element's atoms, and its marks are the means around their 10% and 90% points. Its count includes its share of the bonds, so a formally empty shell has one too.", "Energies are from the valence-band top, and states are counted down to −12 eV, or −17 for Tl 6s, Tl 6p and Cl 3p. A shell may have gaps between its marks, so its centre is a mean and needn't be a level. Weight in a distant band can pull a mark far out, and the centre too.", "The U lowers the filled states of the shell that it acts on and raises the empty ones, so these figures depend on its size.", "The shares of the highest filled and the lowest empty state are means over any states that are degenerate with them. Those within 0.3 eV can differ, since a flatter band nearby can outweigh that state.", "The rest of the states lies in shells that aren't named, such as most elements' outer s, or in no orbital, as between the atoms. Most metals' empty p shells aren't projected on, so their neighbours' counts and shares take in part of that weight.", "These states are calculated without spin–orbit coupling, which would split Tl 6p.", "The remaining notes are on the crystal's structure and ground state.", "In our tests on five chlorides and bromides, the gap in r²SCAN with a U was up to 1.5 eV too narrow.", "With spin–orbit coupling a gap in r²SCAN+U+rVV10 is usually too narrow, so it needn't be nearer the real one than the gap without.", "r²SCAN+U+rVV10 can choose the wrong magnetic order, or give one to a crystal that really has none."], "values": {"filled_shells": {"Tl 6s": {"electrons_per_atom": 2.0, "centre_eV": -3.21, "lower_mark_eV": -4.6, "upper_mark_eV": -0.8}, "Tl 6p": {"electrons_per_atom": 0.7, "centre_eV": null, "lower_mark_eV": null, "upper_mark_eV": -1.3}, "Mn 3d": {"electrons_per_atom": 5.2, "centre_eV": -2.6, "lower_mark_eV": -4.2, "upper_mark_eV": -0.5}, "Cl 3p": {"electrons_per_atom": 5.6, "centre_eV": -2.12, "lower_mark_eV": -4.3, "upper_mark_eV": -0.8}}, "shares_within_0.3_eV_of_the_valence_band_top_percent": {"Cl 3p": 58, "Mn 3d": 33, "Tl 6s": 6, "Tl 6p": 1, "the rest": 2}, "shares_within_0.3_eV_of_the_conduction_band_bottom_percent": {"Tl 6p": 72, "Mn 3d": 13, "Cl 3p": 3, "Tl 6s": 1, "the rest": 11}, "shares_of_the_highest_filled_state_percent": {"Cl 3p": 59, "Mn 3d": 30, "Tl 6s": 8, "Tl 6p": 1, "the rest": 2}, "shares_of_the_lowest_empty_state_percent": {"Tl 6p": 86, "Cl 3p": 2, "Mn 3d": 1, "the rest": 11}}, "structure": {"cell": {"a": 4.98, "c": 25.605}, "sites": [["Tl", "2a", 0, 0, 0], ["Tl", "4e", 0, 0, 0.182], ["Mn", "4e", 0, 0, 0.4006], ["Cl", "2b", 0, 0, 0.5], ["Cl", "4e", 0, 0, 0.3038], ["Cl", "8g", 0, 0.5, 0.0952]], "relaxed_in": "r²SCAN+U+rVV10 (U = 1.7 eV on Mn)", "starting_structure": "a calculated one from the Alexandria database"}, "ground_state": {"method": "r²SCAN+U+rVV10", "program": "our DFT code", "energy_above_hull_meV_per_atom": 16, "magnetic_order": "antiferromagnetic"}, "notes_on_the_results": {"notes": ["Part of Tl 6p lies far down, among the s bands, which pull its lower mark down to −14.6 eV, and can pull its centre too, which comes out at −4.84 eV, so neither is given as a value."]}, "run_times": {"this_property": ["Our DFT code, r²SCAN+U+rVV10 single point with density of states (24 atoms, 4×4×4 k-mesh, 8×8×8 k-mesh for the density of states, spin-polarised): 3.5 min on 16 vCPUs (Intel Xeon)."]}}